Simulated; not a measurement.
{"formula": "RbHg2GaF8", "space_group": "P-1", "property": "effective masses", "method": {"name": "r²SCAN without spin–orbit coupling or phonons, as the bare bands' conductivity masses, averaged over each edge's carriers at 300 K", "program": "The DFT code and BoltzTraP2 26.3.1", "known_error": "We have no test on bands as narrow as its holes', whose masses depend strongly on the functional, and whose real carriers often hop as small polarons, while in our tests the electrons' masses of 12 semiconductors were 8% off HSE06's."}, "notes": ["A carrier's mass is the harmonic mean over directions.", "The distance to the next band is the least at one k-point, among the states within 0.1 eV of the edge.", "Spin–orbit coupling on its heavy atoms can change the masses markedly.", "Values are capped at 50 mₑ. A heavier mass is only rough, and the interpolation's noise can make it far too light.", "Coordinates of k are in the reciprocal axes of the conventional cell.", "The remaining notes are on the crystal's structure and ground state.", "The gap of a halide in r²SCAN is typically 25 to 35% too narrow, by our tests."], "caution": "The crystal's structure or ground state is in some doubt; see the notes after the results.", "structure": {"cell": {"a": 5.303, "b": 5.263, "c": 7.099, "alpha": 64.93, "beta": 86.04, "gamma": 81.93}, "sites": [["Rb", "1a", 0, 0, 0], ["Hg", "2i", 0.4703, 0.3828, 0.2842], ["Ga", "1b", 0, 0, 0.5], ["F", "2i", -0.0215, 0.6951, 0.7586], ["F", "2i", 0.237, 0.7549, 0.4196], ["F", "2i", 0.2861, 0.1062, 0.5884], ["F", "2i", 0.4814, 0.2581, 0.9904]], "relaxed_in": "r²SCAN", "starting_structure": "a calculated one from the Alexandria database"}, "values": {"electron_mass_mₑ": 0.6, "electron_masses_by_direction_mₑ": {"at 11° from [01−1]": 0.5, "at 11° from the normal to the bc plane": 0.63, "at 15° from [011]": 0.7}, "electron_density_of_states_mass_mₑ": 0.59, "effective_density_of_conduction_states_at_300_K_per_cm3": 1.1e+19, "conduction_bottom_at": "Γ", "distance_to_the_next_conduction_band_eV": 2.22, "hole_mass_mₑ": 3.3, "hole_masses_by_direction_mₑ": {"at 2° from b": 1.2, "at 19° from the normal to the ab plane": 23, "at 19° from the normal to the bc plane": "over 50"}, "hole_density_of_states_mass_mₑ": 9.1, "effective_density_of_valence_states_at_300_K_per_cm3": 6.9e+20, "valence_top_at": "near k = (0.29, 0, −0.37)", "distance_to_the_next_valence_band_eV": 0.12}, "ground_state": {"method": "r²SCAN", "program": "dft", "energy_above_hull_meV_per_atom": 57, "magnetic_order": "none"}, "notes_on_the_results": {"notes": ["Holes, whose edge lies at a point near k = (0.29, 0, −0.37): 1.16 mₑ at 2° from b, 23.3 at 19° from the normal to the ab plane and 70 at 19° from the normal to the bc plane, with a harmonic mean of 3.27. Their density-of-states mass, with all bands and valleys, is 9.11 mₑ. At the edge's own wavevector, the next band lies 0.27 eV lower. Among the states within 0.1 eV of the edge, that vertical distance falls to about 0.12 eV.", "The remaining notes are on the crystal's structure and ground state.", "The crystal's relaxation moved far from the starting structure."]}, "run_times": {"this_property": ["r²SCAN single point with band energies, 5 runs (12 atoms, 60 k-points): from 10 s (bands at 307 k-points) to 19 s (bands at 320 k-points) on 16 vCPUs, summing to 69 s.", "r²SCAN single point with band energies (12 atoms, 60 k-points, bands at 1 k-point): 10 s on 4 vCPUs (Intel Xeon).", "BoltzTraP2, band interpolation and Boltzmann transport (12 atoms, 3 bands, 699 irreducible k-points): 16 s on 4 vCPUs (AMD EPYC).", "Together these used 20 vCPU-minutes."]}}